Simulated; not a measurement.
{"subject": "Segregation of Ti in place of Al to the coincidence interface of RuAl(110) with Si-terminated 3C-SiC(111)", "series": ["Guests in place of Al at the coincidence interface of RuAl(110) with Si-terminated 3C-SiC(111), in which the guest changes", "Ti in place of Al at the interfaces of RuAl (CsCl type), in which the other material or the faces that meet changes"], "method": "Plane-wave PAW r²SCAN, at a cutoff of 450 eV, with no spin–orbit coupling, zero-point energy or entropy. The periodic cell has 316 sites and one guest for every 1.64 nm² of the interface, 12.3 Å from its images. Its size is fixed, and its second interface, whose atoms are held, is 12.6 Å away across the RuAl. The learned potential PET-MAD proposed forms at the interface from 101 starts. r²SCAN relaxed 16 of those forms, mostly the likeliest to be lowest. The perfect crystal, in a cell of 128 sites, was searched likewise. Throughout, the perfect crystal included, the guest replaces one Al atom. It may prefer another sort of site, which isn't compared here. A guest beside a vacancy wasn't tried, and a large one may lie lower there. Nor was it tried on the sites of the SiC or inside that, where it may lie lower. Relaxations ran to 0.015 eV/Å, looser than the program's default, on 3 k-points with a Gaussian smearing of 0.25 eV. Each energy is a single point on 15 k-points, at a smearing of 0.15 eV, with a search for lower electronic states, extrapolated to no smearing. In those the program solves a few k-points and interpolates to the rest, which isn't its default, and the search's trials take a coarser mesh. The other cells' meshes are about as dense. The other methods are such single points on r²SCAN's lowest structures, scaled to their own volume of RuAl: PBEsol (390 eV, lengths × 0.9975) and RPBE (390 eV, lengths × 1.0131). Neighbours are an element's atoms up to 1.25 times as far as its nearest. A segregation energy is a form's energy less that of the guest's lowest form in the perfect crystal, so a negative one means that the interface binds it. Whether the guest would dissolve or precipitate isn't tested.", "known_errors": "In our tests on 6 cases at interfaces, twice the area moved the lowest segregation energy by 0.04 eV on average (8% of the mean size, and at most 0.11 eV), and the change in the work of separation by 0.07 eV on average (8% of the mean size, and at most 0.18 eV). Harder searches on other potentials found a form over 0.05 eV lower, in the bulk or at the interface, in none of 20 random cases, and on the faces in 4 of 20. None of those tests had a compound wire or SiO2. ", "lab_check": "Too few measurements could be compared to pass or fail our segregation energies at interfaces. Against the only one, a loosely measured enthalpy at Al's interface with Al₂O₃, r²SCAN bound the guest too weakly, by 57% of the measured size.", "clean_interface": {"method": "r²SCAN", "surface_cells_of_wire_and_partner": [13, 20], "angle_between_their_shortest_lattice_vectors_deg": 16.1, "wire_strain_percent": 0, "partner_principal_strains_percent": [0.8, -1.3], "wire_thickness_A": 12.6, "partner_thickness_A": 10.4, "wire_atoms_in_a_full_layer": 26, "wire_atoms_added_at_the_interface": 0, "wires_outer_layers": [{"atoms": 26, "spacing_from_the_partners_first_layer_A": 2.27}], "pairs_across_the_interface": {"Al-C": {"shortest_A": 3.01}, "Al-Si": {"shortest_A": 2.57, "within_2.78_A": {"pairs_per_nm2": 5.5, "mean_A": 2.66}}, "Ru-C": {"shortest_A": 2.39, "within_2.66_A": {"pairs_per_nm2": 2.4, "mean_A": 2.45}}, "Ru-Si": {"shortest_A": 2.36, "within_3.08_A": {"pairs_per_nm2": 14.7, "mean_A": 2.55}}}, "work_of_separation_J_m2": 3.78, "work_of_parting_one_layer_within_the_wire_J_m2": 4.19, "found_by": "learned potentials' searches over translations and the number of the wire's formula units, with the lowest forms relaxed in r²SCAN. The orientation and termination were chosen, and the interface was kept sharp."}, "doubts": ["Some of these results are doubtful; see the notes after them."], "in_the_perfect_crystal": [{"form": "in place of Al", "r²SCAN": {"site_without_the_guest": {"neighbours": "8 Ru at a mean 2.58 Å and 6 Al at a mean 2.98 Å", "Voronoi_volume_A3": 13.3}, "guest_to_neighbours_A": {"Ru": [2.61, 2.61, 2.61, 2.61, 2.61, 2.61, 2.61, 2.61], "Al": [2.98, 2.98, 2.98, 2.98, 2.98, 2.98]}, "guest_Voronoi_volume_A3": 13.5, "largest_move_of_the_host_A": 0.02, "guest_Bader_charge_e": 1.5}}], "at_the_interface": [{"form": "in place of Al, 3.1 Å from the plane", "such_places_per_nm2": 0.61, "r²SCAN": {"site_without_the_guest": {"neighbours": "8 Ru at a mean 2.67 Å and 6 Al at a mean 2.97 Å", "Voronoi_volume_A3": 14.1}, "guest_to_neighbours_A": {"Ru": [2.57, 2.57, 2.6, 2.6, 2.61, 2.61, 2.96, 2.98], "Al": [2.91, 2.93, 2.97, 2.97, 3.0, 3.01]}, "guest_Voronoi_volume_A3": 14.3, "largest_move_of_the_host_A": 0.03, "guest_Bader_charge_e": 1.49, "segregation_energy_eV": -0.04}}, {"form": "in place of Al, 1.2 Å from the plane", "such_places_per_nm2": 0.61, "r²SCAN": {"site_without_the_guest": {"neighbours": "6 Ru at a mean 2.60 Å, 3 Si at a mean 2.94 Å, 4 Al at a mean 2.95 Å and 1 C at a mean 3.01 Å", "Voronoi_volume_A3": 14.3}, "guest_to_neighbours_A": {"Ru": [2.55, 2.56, 2.58, 2.62, 2.7, 2.83], "Si": [2.76, 2.78, 3.01], "C": [2.81], "Al": [2.95, 2.95, 3.02, 3.07]}, "guest_Voronoi_volume_A3": 14.5, "largest_move_of_the_host_A": 0.08, "guest_Bader_charge_e": 1.48, "segregation_energy_eV": -0.04}}, {"form": "in place of Al, 3.2 Å from the plane", "such_places_per_nm2": 0.61, "r²SCAN": {"site_without_the_guest": {"neighbours": "8 Ru at a mean 2.66 Å and 6 Al at a mean 2.96 Å", "Voronoi_volume_A3": 13.9}, "guest_to_neighbours_A": {"Ru": [2.55, 2.57, 2.59, 2.59, 2.59, 2.63, 2.8, 3.05], "Al": [2.86, 2.96, 2.98, 2.99, 2.99, 3.01]}, "guest_Voronoi_volume_A3": 14.1, "largest_move_of_the_host_A": 0.03, "guest_Bader_charge_e": 1.49, "segregation_energy_eV": 0.0}}, {"form": "in place of Al, 3.2 Å from the plane", "such_places_per_nm2": 0.61, "r²SCAN": {"site_without_the_guest": {"neighbours": "8 Ru at a mean 2.64 Å and 6 Al at a mean 2.96 Å", "Voronoi_volume_A3": 13.7}, "guest_to_neighbours_A": {"Ru": [2.57, 2.58, 2.59, 2.6, 2.6, 2.62, 2.81, 2.89], "Al": [2.88, 2.88, 2.98, 2.99, 3.0, 3.0]}, "guest_Voronoi_volume_A3": 14.0, "largest_move_of_the_host_A": 0.03, "guest_Bader_charge_e": 1.5, "segregation_energy_eV": 0.01}}, {"form": "in place of Al, 3.2 Å from the plane", "such_places_per_nm2": 0.61, "r²SCAN": {"site_without_the_guest": {"neighbours": "8 Ru at a mean 2.63 Å and 6 Al at a mean 2.96 Å", "Voronoi_volume_A3": 13.7}, "guest_to_neighbours_A": {"Ru": [2.58, 2.58, 2.59, 2.59, 2.59, 2.61, 2.72, 2.93], "Al": [2.9, 2.94, 2.96, 2.97, 2.99, 3.02]}, "guest_Voronoi_volume_A3": 13.9, "largest_move_of_the_host_A": 0.03, "guest_Bader_charge_e": 1.49, "segregation_energy_eV": 0.03}}, {"form": "in place of Al, 3.2 Å from the plane", "such_places_per_nm2": 0.61, "r²SCAN": {"site_without_the_guest": {"neighbours": "8 Ru at a mean 2.62 Å and 6 Al at a mean 2.97 Å", "Voronoi_volume_A3": 13.6}, "guest_to_neighbours_A": {"Ru": [2.56, 2.6, 2.6, 2.61, 2.61, 2.61, 2.63, 2.94], "Al": [2.9, 2.92, 2.97, 2.98, 2.99, 3.03]}, "guest_Voronoi_volume_A3": 13.8, "largest_move_of_the_host_A": 0.04, "guest_Bader_charge_e": 1.49, "segregation_energy_eV": 0.04}}, {"form": "in place of Al, 3.4 Å from the plane (the tightest site)", "such_places_per_nm2": 0.61, "r²SCAN": {"site_without_the_guest": {"neighbours": "8 Ru at a mean 2.57 Å and 6 Al at a mean 2.97 Å", "Voronoi_volume_A3": 13.1}, "guest_to_neighbours_A": {"Ru": [2.54, 2.55, 2.59, 2.61, 2.61, 2.62, 2.63, 2.63], "Al": [2.94, 2.95, 2.95, 2.96, 2.99, 3.0]}, "guest_Voronoi_volume_A3": 13.4, "largest_move_of_the_host_A": 0.07, "guest_Bader_charge_e": 1.49, "segregation_energy_eV": 0.2}}, {"form": "in place of Al, 1.3 Å from the plane (the roomiest site)", "such_places_per_nm2": 0.61, "r²SCAN": {"site_without_the_guest": {"neighbours": "6 Ru at a mean 2.61 Å, 2 Si at a mean 2.88 Å, 4 Al at a mean 2.89 Å and 3 C at a mean 3.65 Å", "Voronoi_volume_A3": 14.5}, "guest_to_neighbours_A": {"Ru": [2.46, 2.54, 2.55, 2.68, 2.71, 2.85], "Si": [2.65, 3.06], "Al": [2.83, 2.9, 2.94, 3.01], "C": [3.09, 3.78]}, "guest_Voronoi_volume_A3": 14.7, "largest_move_of_the_host_A": 0.07, "guest_Bader_charge_e": 1.43, "segregation_energy_eV": 0.23}}], "lowest_form": {"segregation_energy_eV": {"r²SCAN": -0.04, "PBEsol": -0.04, "RPBE": -0.06}, "agreement": "In RPBE the interface binds the guest. In r²SCAN and PBEsol the value is within 0.05 eV of zero. They span 0.02 eV, or 33% of the largest."}, "cohesion": {"method": "The cell is parted between its two materials by 13 Å of vacuum, with a dipole correction, and relaxed. The change in the work of separation is the guest's energy on the faces less that in its lowest form at the interface (Rice and Wang's measure), so a positive one strengthens it and a negative one embrittles it. This is ideal brittle parting, with no plasticity, and it matters only as far as the guest gathers there. r²SCAN relaxed 2 of the potential's forms on the faces. The two materials stay joined at the cell's second interface.", "lab_check": "This sort missed its lab check, of the sign of a guest's effect on adhesion. With the guest in the lowest form that counted on either face, r²SCAN (in some cases r²SCAN+rVV10) had the right sign in 12 of 13 cases where it lowers a measured adhesion, and in 6 of 11 where it raises one (3 of 11 before we found values on oxides' faces unsound, and stopped counting them). With the guest kept on the wire's face those were 9 of 13 and 9 of 11. Most of the measurements are loose, and a bare face can be far more reactive than a real one.", "doubts": ["Some of these results are doubtful; see the notes after them."], "with_the_guest_on_the_face_of_the_wire": {"form": "in place of Al, 2.1 Å beneath the outermost plane of the face of RuAl", "r²SCAN": {"site_without_the_guest": {"neighbours": "8 Ru at a mean 2.58 Å and 6 Al at a mean 2.97 Å", "Voronoi_volume_A3": 13.2}, "guest_to_neighbours_A": {"Ru": [2.59, 2.59, 2.6, 2.6, 2.61, 2.61, 2.63, 2.63], "Al": [2.94, 2.94, 2.97, 2.98, 3.0, 3.0]}, "guest_Voronoi_volume_A3": 13.5, "largest_move_of_the_host_A": 0.05, "guest_Bader_charge_e": 1.5, "change_in_work_function_eV": 0.0, "segregation_energy_eV": -0.05}, "change_in_work_of_separation_eV_per_guest": {"r²SCAN": -0.01, "PBEsol": 0.01, "RPBE": 0.02}, "at_this_coverage": {"r²SCAN": {"J_m2": 0.0, "percent_of_the_clean_work": 0.0}}, "agreement": "In r²SCAN, PBEsol and RPBE the value is within 0.05 eV of zero."}, "with_the_guest_on_the_face_of_the_other_material": "No form there counted, so there's no value, though that parting may be the easier one.", "notes_on_the_results": {"doubts": ["In r²SCAN, PBEsol and RPBE, on the faces, the cell without the guest is magnetic, and the guest can change its moments."]}}, "structure": {"about": "The lowest form at the interface, relaxed in r²SCAN, in Å, from the guest outwards. The interface is normal to z.", "cell": [[-8.948, 8.436, 0.0], [-5.965, -12.655, 0.0], [-0.541, -0.177, 22.971]], "atoms": "Ti 0.00 0.00 0.00; Ru -1.52 2.07 -0.03; Ru 1.49 2.10 -0.02; Ru 1.51 -2.11 -0.04; Ru -1.49 -2.14 0.01; Ru -1.50 -0.01 -2.14; Ru 1.50 -0.01 -2.14; Al 0.12 -2.15 1.96; Al -0.07 2.13 2.00; Ru 1.56 0.19 2.51; Al 2.97 0.03 0.03; Al -2.97 -0.06 -0.03; Ru -1.48 -0.22 2.58; Al 0.00 2.08 -2.15; Al -0.02 -2.10 -2.15; Al -3.03 1.94 2.02; Al 3.02 -2.08 1.94; Al -0.02 4.20 -0.03; Al -3.10 -2.13 1.89; Al 0.02 -4.21 0.05; Al 2.97 2.11 -2.17; Al 3.10 2.18 1.93; Al -2.99 -2.12 -2.16; Al -2.99 2.09 -2.21; Al 2.97 -2.12 -2.21; Al -0.01 -0.01 -4.28; Si 0.55 -0.93 4.40; Ru 4.43 -2.09 -0.12; Ru -4.44 2.07 -0.12; Ru 1.50 4.19 2.09; Si -1.71 1.29 4.43; Ru -1.59 4.18 2.07; Ru 1.49 4.20 -2.10; Ru -1.49 -4.20 -2.12; Ru 1.47 -4.20 -2.13; Ru -1.48 4.18 -2.17; Ru 4.44 0.00 -2.17; Ru 4.49 2.11 -0.10; Ru -4.47 -0.01 -2.17; Ru 1.49 2.09 -4.27; Ru 1.47 -2.11 -4.27; Ru 4.53 0.00 2.09; Ru -4.57 -0.04 1.99; Ru -1.49 2.09 -4.28; Ru -1.53 -2.12 -4.27; Ru -4.51 -2.16 -0.08; Si 1.32 2.09 4.36; Ru -1.60 -4.14 2.38; Ru 1.60 -4.27 2.26; C -1.17 -0.45 4.94; Al -3.02 -4.23 0.03; Al 3.01 -4.24 -0.03; Al -3.03 4.22 -0.17; Al 3.03 4.25 0.01; Al 2.97 -0.02 -4.29; Al -2.99 0.00 -4.29; C 1.84 0.35 4.91; Si -2.44 -1.71 4.38; Si 3.59 -0.10 4.29; C -0.41 2.49 5.02; C 1.04 -2.60 5.03; Si -0.03 -3.96 4.26; Al 0.02 4.19 -4.24; Al 5.98 -0.01 -0.12; Al -5.99 -0.01 -0.15; Al 0.00 -4.22 -4.26; Si 2.75 -3.12 4.34; Si -0.91 4.19 4.33; C -1.86 -3.44 4.86; C -3.43 1.68 5.02; Ru -4.30 4.17 2.05; Si -4.66 0.42 4.31; Ru -1.50 -6.26 -0.02; Ru 1.49 -6.30 -0.07; Ru -1.50 6.31 -0.11; Ru 4.47 4.23 -2.13; Ru 4.45 -4.23 -2.19; Ru 1.48 6.35 -0.01; Al -0.06 6.23 1.93; Ru -4.49 -4.23 -2.13; Ru 4.46 2.10 -4.28; C 2.58 3.30 5.04; Ru 4.49 -2.12 -4.28; Ru -4.47 -2.11 -4.31; Ru -4.48 2.10 -4.31; Al -0.02 -6.28 1.97; Ru 4.53 4.25 2.19; Ru -1.51 0.01 -6.41; Ru 1.48 -0.04 -6.44; C -4.14 -1.30 5.02; C 4.02 -1.79 4.98; Al -0.09 -2.10 -6.32; Al 0.00 6.31 -2.16; Al 2.97 4.21 -4.24; Al -0.01 -6.32 -2.17; Al -2.99 -4.23 -4.23; Al -2.99 4.20 -4.27; Al 5.96 2.10 -2.22; Al 6.03 2.22 1.92; Al 2.95 -4.22 -4.29; Al -5.97 -2.11 -2.22; Al 0.02 2.08 -6.38; Al -6.09 -2.13 1.91; Si -3.94 3.40 4.35; Ru -4.66 -4.22 2.55; Si 4.33 2.99 4.35; Si 2.02 4.95 4.31; C 4.82 1.23 4.92; Si -1.18 -0.48 6.89; Si 1.83 0.34 6.86; Si -3.09 -4.76 4.34; Al -3.02 6.33 1.83; Al 3.09 -6.31 1.92; Al 3.01 -2.11 -6.28; Al -3.00 -6.35 2.02; Al 2.97 6.33 -2.15; Al -2.98 6.32 -2.20; Al 5.96 -0.01 -4.26; C -2.65 4.58 5.07; Al 2.97 -6.33 -2.20; Al 2.97 2.09 -6.37; Al -5.96 0.00 -4.29; Si -0.41 2.48 6.91; Al -3.00 2.10 -6.42; Al -2.97 -2.13 -6.44; Si -5.37 -2.56 4.40; C 0.31 5.45 5.01; Si 1.06 -2.61 6.90; C 0.09 0.76 7.49; C 0.29 -5.62 5.04; Si 2.03 -5.89 4.38; C 3.30 -4.72 5.11; Ru 7.44 2.10 -0.14; Ru 1.46 6.31 -4.25; Ru -1.48 4.17 -6.37; Ru 1.48 4.19 -6.36; Ru -1.49 -6.33 -4.25; Ru -1.48 6.31 -4.28; Ru 1.49 -6.32 -4.30; Ru 4.48 -0.01 -6.38; Ru -1.50 -4.26 -6.37; C -0.68 -2.18 7.48; Ru 1.47 -4.18 -6.45; Ru -4.46 -0.01 -6.44; Si -3.41 1.65 6.90; Si -1.88 -3.47 6.83; Si 6.58 0.78 4.30; C 2.31 -1.35 7.50; C -2.90 -0.05 7.51; Si 2.57 3.30 6.90; C -4.87 -4.28 4.93; Si -4.14 -1.32 6.90; Si 4.05 -1.77 6.88; C 3.07 1.60 7.49; Si -0.95 -6.95 4.36; Si -3.19 6.23 4.40; C -2.14 2.88 7.55; Si -0.21 7.15 4.38; Al -0.01 -8.40 -0.03; Al -0.03 8.40 0.00; Al -0.06 0.00 -8.43; C 0.83 3.73 7.53; Si 4.81 1.20 6.85; C -2.68 -6.44 5.00; Si -2.64 4.58 6.94; Ru 1.55 -8.41 2.03; Ru 1.53 -2.23 -8.36; Si 0.32 5.43 6.90; C 1.56 -4.30 7.53; Ru -1.48 8.43 -2.17; C -3.62 -3.04 7.46; Ru 1.47 -8.43 -2.18; Ru -4.50 -4.23 -6.34; Ru -1.66 8.44 2.10; Ru 4.46 4.24 -6.38; Ru 7.46 2.11 -4.30; Si 0.32 -5.59 6.90; Ru 4.49 -4.23 -6.42; Ru -1.37 -2.16 -8.55; Al 5.93 2.13 -6.36; Al 2.96 -0.02 -8.45; C -7.11 -2.17 5.01; Al -3.01 -0.11 -8.45; Al 0.03 -6.34 -6.37; Ru 1.50 2.04 -8.64; Al -0.03 6.32 -6.41; Ru -1.53 2.10 -8.62; Al -5.95 -2.11 -6.44; Si 3.31 -4.71 6.95; C 5.29 -0.50 7.50; C -1.42 -5.15 7.50; C -1.94 7.52 5.02; Al 0.04 4.21 -8.35; C -5.13 2.04 7.56; Al 2.91 6.31 -6.29; Si 0.09 0.75 9.41; Al -2.94 6.32 -6.37; Al -0.01 8.43 -4.26; Al -0.01 -8.44 -4.28; Si -4.87 -4.30 6.88; C 2.57 -7.61 5.00; C 4.56 -3.44 7.55; Al 2.99 -6.33 -6.41; Al -0.10 -4.33 -8.51; C -5.87 -0.91 7.52; C 3.82 4.55 7.54; C -1.40 5.84 7.56; Si -0.67 -2.19 9.39; Ru 4.47 -2.04 -8.43; Si 2.32 -1.36 9.40; Si -2.66 -6.42 6.89; Al 2.95 4.17 -8.37; Al -3.03 -4.22 -8.35; Ru 4.52 2.12 -8.48; Si -2.89 -0.08 9.41; Al -2.89 4.27 -8.39; Ru -4.43 -2.22 -8.61; Al 3.06 -4.24 -8.46; C -0.37 -8.54 5.13; C 6.06 2.43 7.55; Si 1.32 -8.90 4.35; Si 3.07 1.60 9.39; Ru -4.41 2.15 -8.74; C 0.59 -0.94 10.02; Si -2.14 2.88 9.43; Si -7.12 -2.17 6.90; Si 0.84 3.73 9.41; C 1.58 6.67 7.52; C -1.65 1.18 10.06; Al -5.92 0.01 -8.41; C 1.33 2.03 10.02; Al 5.94 0.03 -8.44; Si -1.91 7.52 6.91; C -2.40 -1.77 10.00; C -0.59 -0.42 -10.43; Si 1.58 -4.31 9.41; Si -3.63 -3.04 9.38; C 0.85 -7.25 7.56; Si 2.57 -7.64 6.90; Ru -1.67 -6.33 -8.37; C 3.56 -0.09 10.02; Ru 1.47 -6.26 -8.50; Ru 1.45 6.29 -8.50; C 0.11 2.62 -10.35; C 2.33 0.51 -10.42; Ru -1.51 8.46 -6.38; Ru 1.50 -8.45 -6.41; C -0.16 -3.89 10.00; Ru -1.56 6.35 -8.54; Si 5.30 -0.50 9.40; Si -1.40 -5.15 9.39; C 1.65 -2.47 -10.45; C 2.83 -3.05 10.04; C -0.89 4.13 10.05; C -2.85 1.79 -10.39; Si -5.13 2.04 9.44; Si -0.40 -8.52 6.96; Si 4.57 -3.44 9.42; C -1.32 -3.30 -10.45; C -4.62 0.34 10.05; C -3.57 -1.16 -10.41; Si -1.08 1.29 -10.99; Si -5.87 -0.92 9.41; Si 1.13 -0.80 -11.04; Si 3.83 4.55 9.42; Si -1.39 5.84 9.44; C -3.87 3.31 10.05; C 4.32 2.85 10.04; Si -1.86 -1.64 -11.07; C 3.14 3.40 -10.36; C 2.10 4.96 10.05; Si 1.88 2.19 -11.07; Si 6.06 2.44 9.43; C -3.13 -4.72 10.03; C 4.61 -1.58 -10.47; C -0.64 8.78 7.50; Ru 7.50 2.13 -8.57; C -2.08 4.78 -10.39; Si 1.59 6.66 9.43; C -5.35 -2.62 10.01; Si 0.40 -3.69 -11.09; C 0.90 -5.38 -10.44; C 5.36 1.30 -10.41; Si -4.09 0.50 -11.04; Si 4.09 0.09 -11.06; C 0.92 5.54 -10.44; Si -0.36 4.33 -11.04; Al -0.05 8.40 -8.39; Si 3.37 -2.86 -11.01; C 2.09 -5.99 10.05; C -4.28 -4.10 -10.31; Al 0.00 -8.40 -8.44; C -5.81 0.94 -10.36; Si 0.85 -7.25 9.42; C 3.90 -4.60 -10.40; C 6.56 0.74 10.05; Si -3.31 3.51 -11.03; C -0.89 -6.83 10.02; Si -2.55 -4.57 -11.04; C -3.13 6.26 10.03; Si -4.82 -2.42 -11.06; C -0.13 7.10 10.07; C -2.05 -6.25 -10.47; Si 4.89 3.01 -11.02; Si 2.66 5.15 -11.01; C -6.55 -2.03 -10.47; Si 2.61 -5.81 -11.03; Si -0.64 8.77 9.41; Si -0.34 -6.65 -11.04; C -1.32 7.65 -10.40; Si -2.61 6.45 -11.05; Si 7.10 0.90 -11.01; Si 0.41 7.25 -10.99; C 0.17 -8.35 -10.49; C 1.36 -8.95 10.04; Si 1.88 -8.77 -11.04"}, "notes_on_the_results": {"doubts": ["In r²SCAN, at the interface, the cell without the guest is magnetic, which may be an artefact."]}, "run_times": ["relaxations with the learned potential PET-MAD, which propose the guest's sites, 3 runs (128 to 316 atoms): 53 to 755 s each on 16 vCPUs (AMD EPYC).", "r²SCAN relaxation, 2 runs (128 atoms): 93 to 197 s each on 8 vCPUs (AMD EPYC).", "r²SCAN single point, with a search for lower electronic states, in the DFT code (128 atoms): 162 s on 16 vCPUs (AMD EPYC).", "r²SCAN single point, with a search for lower electronic states, in the DFT code, 4 runs (128 to 316 atoms): 29 to 324 s each on one H200.", "PBEsol stresses of the perfect crystal, for its lattice, in the DFT code (2 atoms): 5 s on 16 vCPUs (AMD EPYC).", "PBEsol single point, with a search for lower electronic states, in the DFT code (128 atoms): 83 s on 16 vCPUs (Intel Xeon).", "PBEsol single point, with a search for lower electronic states, in the DFT code, 3 runs (128 to 316 atoms): 22 to 40 s each on one H100.", "RPBE stresses of the perfect crystal, for its lattice, in the DFT code (2 atoms): 5 s on 16 vCPUs (AMD EPYC).", "RPBE single point, with a search for lower electronic states, in the DFT code (128 atoms): 225 s on 16 vCPUs (Intel Xeon).", "RPBE single point, with a search for lower electronic states, in the DFT code, 3 runs (128 to 316 atoms): 21 to 55 s each on one H100.", "r²SCAN relaxation, 3 runs (316 atoms): 16 to 52 s each on one H200.", "r²SCAN relaxation, 14 runs (316 atoms): 248 to 1,191 s each on 16 vCPUs (AMD EPYC, Intel Xeon, Intel Xeon 6975P-C).", "r²SCAN relaxation, 7 runs (316 atoms): 17 to 80 s each on one H100.", "r²SCAN single point, with a search for lower electronic states, in the DFT code, 10 runs (316 atoms): 80 to 118 s each on one H100.", "PBEsol single point, with a search for lower electronic states, in the DFT code, 2 runs (316 atoms): 38 to 41 s each on one H200.", "RPBE single point, with a search for lower electronic states, in the DFT code, 2 runs (316 atoms): 34 to 41 s each on one H200."]}